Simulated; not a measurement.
{"subject": "A step of wet etching: the Si–Si bond of SiH₂(SiH₃)–SiH₃, attacked in water by H₃PO₄, with 3 further water molecules", "context": "The cluster is a free molecule that stands for one site of silicon, with no lattice to hold it. The etchant is met in hot phosphoric acid. Clusters and etchants are crossed systematically, so this needn't be a workable etch, and one step's rate isn't a film's etch rate.", "cluster_smiles": "[SiH3][SiH2:1][SiH3:2]", "etchant_smiles": "[OH:3]P(O)(O)=O", "numbered_atoms": "1 is the centre, 2 leaves it, and 3 or an atom like it attacks. Protons on N, O, S and halogens are free to move, so the names are of the starting forms.", "total_charge": 0, "method": {"search": "A learned potential (OrbMol-v2), with a correction for the solvent that we fitted to DFT, searched at random for the complexes, intermediates and saddles, with protons passing directly or by way of the other molecules. It kept only paths on which the named etchant breaks the named bond, though a water may bind the centre too, and which leave the cluster's other bonds whole. So an attack by another of the molecules, on another bond or on a capping group may be faster. Most of that search ran on a quicker network that we taught to copy the potential, which then refined the lowest. All structures are closed shells, so no path by way of radicals, or of the solid's own electrons and holes, was searched.", "structures_and_vibrations": "B3LYP-D4 in PySCF, in a C-PCM continuum of water with SMD's radii (but at least 2 Å for metals), then converged the lowest candidates, followed each saddle downhill to both its ends by relaxations in short steps, and gave the vibrations, by differences of its forces. Its basis is def2-SVP on H to F, and def2-TZVP on heavier atoms without the main groups' f functions, with diffuse functions on N, chalcogens and halogens. Every structure, vibration and energy here is from DFT or beyond. ", "energies": "Final energies are single points by PySCF, in the def2-TZVPD basis with density fitting, in SMD's continuum of water at 25 °C, with SMD18's radii for Br and I and at least 2 Å for each metal. Elements past Kr have def2's scalar-relativistic core potentials, and there is no other relativity, no spin–orbit coupling and no counterpoise correction. The second continuum is C-PCM, with 1.2 times the van der Waals radii (1.32 Å for H, and at least 2.4 Å for metals) and no surface tensions. The values in a vacuum are on the same structures. There most ions with two or more negative charges don't bind their last electrons, which only the basis holds in. CCSD(T) is a composite estimate of its basis limit in a vacuum, with ωB97M-V's solvation energy added: Hartree–Fock in quadruple zeta, MP2's correlation extrapolated from triple and quadruple zeta (both by PySCF), and Psi4's DLPNO-CCSD(T) less its local MP2 in triple zeta, with its normal cut-offs, but for a tight one on pairs and looser ones on triples. The bases are jun-cc-pV(n+d)Z for H, B to F and Al to Cl, cc-pwCVnZ for the d block, and aug-cc-pwCVnZ less its highest diffuse shell for the heavier p block, with core potentials from Cu on. The d block's outer cores and the heavier p block's d shells are correlated, and other cores are frozen. On 14 small reactions of ours, the local approximation was 0.014 eV (0.6% of their mean size) from canonical CCSD(T) on average, and at most 0.04 eV (3%), and bound every complex a little too weakly.", "charges_and_bond_orders": "Charges, Wiberg's bond orders (both in intrinsic atomic orbitals) and frontier levels are ωB97M-V's in SMD. Atoms are numbered by their lines in that point's own structure, and angles are in degrees.", "free_energies": "A free energy adds to each method's energy the zero-point and thermal terms of a rigid rotor and harmonic oscillator, with Grimme's free-rotor entropy for soft modes, at 1 mol/L. Each state is the lowest arrangement that was found for it, with no symmetry number or entropy of conformers, so values are for one bond. Changes of conformer and of hydrogen bonds, the moves of protons away from an intermediate's centre or within the reactants' and products' complexes, and a metal's uptake of water are all taken to be fast.", "barriers_and_rates": "The barrier is the largest rise in free energy along the path, from the separate reactants, their complex, or any intermediate that is reached before that rise's top. B3LYP-D4, with estimated thermal terms, judges which minima off the path are so reached. But where such a minimum seemed deep enough to raise the barrier, and its way in lay within about 30 kJ/mol of that top, ωB97M-V at 25 °C settles it for all methods. Every method's barrier is along the path that is lowest by ωB97M-V, which needn't be its own lowest. Rates are Eyring's, with no tunnelling or recrossing. The continuum is that of pure water at 25 °C at every temperature, which is a rough stand-in for a hot or concentrated bath, and its own entropy is counted in the energy. Bringing molecules together costs a gas's entropy here, so a barrier from the separate reactants probably grows too fast with temperature, by roughly 15 kJ/mol in 100 K, and these rates give no reliable activation energy."}, "known_errors": "These calculations missed their check against measurements, in every method. On 31 measured rates of molecules in water, ωB97M-V's barriers are 13 kJ/mol (17%) off on average, which is over a hundredfold in rate. It orders 49 of 53 clearly different pairs of molecules' rates rightly, but its differences are about as far off as the measured ones are large. Against 19 etch rates of Si, Ge and their compounds, each taken as one site's barrier, it's 27 kJ/mol (30%) off, and orders only 16 of 21 clear pairs rightly, so it doesn't predict selectivities. Its 22 activation energies are 30 kJ/mol (51%) too low on average. No molecule tested an oxidation, fluoride's attack on Si, or any bond of Si or Ge but Si–O, and nothing tested HfO₂, ZrO₂, a low-k film or any III–V compound but AlN. For Si–Si and Si–H bonds, ωB97M-V's barriers are 4 kJ/mol (5%) off on average against five etch rates of silicon, in baths with no oxidant. In our own tests, three new searches in place of the one, with an earlier and less thorough way of following them up, moved 102 barriers by 4 kJ/mol (6%) on average, 13 of them by over 10, and by at most 26. Converging and vibrating the structures again in a triple-zeta basis on every atom moved 21 smaller cases' barriers by 1.2 kJ/mol (1.4%) on average, and by at most 4. The forces leave out the grid's response. Adding it, on a finer grid, moved 34 structures' free energies by 0.3 kJ/mol on average (0.4% of a typical barrier), and by at most 3.", "separate_reactants": {"about": "The zero of every level is the cluster alone at 1 mol/L, and the etchant together with its waters at 1 mol/L, each in the continuum.", "cluster": {"centre": "Si2", "centre's_charge": 0.2, "centre's_neighbours": [{"atoms": "Si2–Si3", "group": "SiH₃, which leaves", "length_ang": 2.348, "bond_order": 1.01, "charge": 0.4}, {"atoms": "Si2–Si1", "group": "SiH₃", "length_ang": 2.347, "bond_order": 1.01, "charge": 0.4, "angle_from_the_leaving_atom": 111}, {"atoms": "Si2–H7", "group": "H", "length_ang": 1.489, "bond_order": 0.96, "charge": -0.11, "angle_from_the_leaving_atom": 110}, {"atoms": "Si2–H8", "group": "H", "length_ang": 1.489, "bond_order": 0.96, "charge": -0.11, "angle_from_the_leaving_atom": 110}], "highest_filled_eV": -9.796, "lowest_empty_eV": 1.121}, "etchant_with_its_waters": {"molecules": "H₃PO₄ + 3 H₂O", "highest_filled_eV": -11.023, "imaginary_modes_counted_as_real_per_cm": ["14i"]}}, "mechanism": "direct: no adduct of the new group was found to lie on the path", "lowest_path_found": [{"point": "the reactants' complex", "molecules": "H₃PO₄ + Si₃H₈ + 3 H₂O", "free_energy_at_25_C_kJ_per_mol": {"ωB97M-V": 29.8, "PBE0-D3(BJ)": 29.0, "r²SCAN-D4": 30.5, "LC-ωPBE-D3(BJ)": 29.1, "ωB97M-V in C-PCM": 37.5}, "energy_without_thermal_terms_by_ωB97M-V_kJ_per_mol": -29.1, "centre": "Si2", "centre's_charge": 0.2, "centre's_neighbours": [{"atoms": "Si2–Si3", "group": "SiH₃, which leaves", "length_ang": 2.352, "bond_order": 1.0, "charge": 0.4}, {"atoms": "Si2–Si1", "group": "SiH₃", "length_ang": 2.347, "bond_order": 1.01, "charge": 0.4, "angle_from_the_leaving_atom": 111}, {"atoms": "Si2–H15", "group": "H", "length_ang": 1.491, "bond_order": 0.96, "charge": -0.12, "angle_from_the_leaving_atom": 109}, {"atoms": "Si2–H16", "group": "H", "length_ang": 1.484, "bond_order": 0.96, "charge": -0.11, "angle_from_the_leaving_atom": 111}]}, {"point": "saddle 1", "what": "Between the two ends of its descents, Si2–O8 forms, Si2–Si3 breaks, H24 moves from O9 to Si3 and H26 moves from O10 to O9.", "unstable_mode_per_cm": "212i", "that_mode_mostly_changes": ["O10–H26", "Si3–H24", "O9–H26"], "free_energy_at_25_C_kJ_per_mol": {"ωB97M-V": 133.5, "PBE0-D3(BJ)": 132.5, "r²SCAN-D4": 130.1, "LC-ωPBE-D3(BJ)": 142.8, "ωB97M-V in C-PCM": 138.4}, "energy_without_thermal_terms_by_ωB97M-V_kJ_per_mol": 80.9, "centre": "Si2", "centre's_charge": 0.76, "centre's_neighbours": [{"atoms": "Si2–Si3", "group": "SiH₃, which leaves", "length_ang": 3.37, "bond_order": 0.13, "charge": -0.18}, {"atoms": "Si2–Si1", "group": "SiH₃", "length_ang": 2.341, "bond_order": 0.98, "charge": 0.36, "angle_from_the_leaving_atom": 74}, {"atoms": "Si2–O8", "group": "O(P)", "length_ang": 1.732, "bond_order": 0.59, "charge": -0.96, "hydrogen_bonds_accepted": 0, "angle_from_the_leaving_atom": 178}, {"atoms": "Si2–H15", "group": "H", "length_ang": 1.474, "bond_order": 0.92, "charge": -0.15, "angle_from_the_leaving_atom": 76}, {"atoms": "Si2–H16", "group": "H", "length_ang": 1.476, "bond_order": 0.94, "charge": -0.13, "angle_from_the_leaving_atom": 80}], "other_changing_bonds": [{"atoms": "Si3–H24", "length_ang": 2.159, "bond_order": 0.25}, {"atoms": "O9–H24", "length_ang": 1.059, "bond_order": 0.61}, {"atoms": "O9–H26", "length_ang": 1.117, "bond_order": 0.52}, {"atoms": "O10–H26", "length_ang": 1.331, "bond_order": 0.32}]}, {"point": "the products' complex", "molecules": "Si₂H₇PO₄ + SiH₄ + 3 H₂O", "free_energy_at_25_C_kJ_per_mol": {"ωB97M-V": -43.2, "PBE0-D3(BJ)": -23.5, "r²SCAN-D4": -33.5, "LC-ωPBE-D3(BJ)": -32.5, "ωB97M-V in C-PCM": -45.1}, "energy_without_thermal_terms_by_ωB97M-V_kJ_per_mol": -92.8, "centre": "Si2", "centre's_charge": 0.83, "centre's_neighbours": [{"atoms": "Si2–Si3", "group": "SiH₄, which leaves", "length_ang": 4.782, "bond_order": 0, "charge": 0.57}, {"atoms": "Si2–Si1", "group": "SiH₃", "length_ang": 2.349, "bond_order": 0.98, "charge": 0.37}, {"atoms": "Si2–O8", "group": "O(P)", "length_ang": 1.691, "bond_order": 0.66, "charge": -0.96, "hydrogen_bonds_accepted": 0}, {"atoms": "Si2–H15", "group": "H", "length_ang": 1.482, "bond_order": 0.93, "charge": -0.15}, {"atoms": "Si2–H16", "group": "H", "length_ang": 1.48, "bond_order": 0.94, "charge": -0.14}]}], "barrier": {"at_25_C_kJ_per_mol": {"ωB97M-V": 133.5, "PBE0-D3(BJ)": 132.5, "r²SCAN-D4": 130.1, "LC-ωPBE-D3(BJ)": 142.8, "ωB97M-V in C-PCM": 138.4}, "range_over_the_methods_kJ_per_mol": 12.7, "that_range_as_percent_of_ωB97M-V's_barrier": 10, "by_ωB97M-V_it_runs": "from the separate reactants to saddle 1", "its_parts_by_ωB97M-V_kJ_per_mol": {"energy_in_a_vacuum": 53.2, "the_continuum": 27.8, "zero_point_energy": -2.5, "thermal_enthalpy": -2.2, "minus_T_times_entropy": 57.2}, "the_same_rise_by_the_structures'_B3LYP-D4_kJ_per_mol": 147.4}, "rates": [{"celsius": 25, "barrier_by_ωB97M-V_kJ_per_mol": 133.5, "log10_of_the_rate_per_second_with_1_mol_per_L_of_etchant": {"ωB97M-V": -10.6, "PBE0-D3(BJ)": -10.4, "r²SCAN-D4": -10.0, "LC-ωPBE-D3(BJ)": -12.2, "ωB97M-V in C-PCM": -11.5}, "log10_of_the_dilute_rate_constant_from_the_separate_reactants_by_ωB97M-V_L_per_mol_s": -10.6}, {"celsius": 80, "barrier_by_ωB97M-V_kJ_per_mol": 144.1, "log10_of_the_rate_per_second_with_1_mol_per_L_of_etchant": {"ωB97M-V": -8.4, "PBE0-D3(BJ)": -8.3, "r²SCAN-D4": -7.9, "LC-ωPBE-D3(BJ)": -9.8, "ωB97M-V in C-PCM": -9.2}}, {"celsius": 160, "barrier_by_ωB97M-V_kJ_per_mol": 159.5, "log10_of_the_rate_per_second_with_1_mol_per_L_of_etchant": {"ωB97M-V": -6.3, "PBE0-D3(BJ)": -6.2, "r²SCAN-D4": -5.9, "LC-ωPBE-D3(BJ)": -7.4, "ωB97M-V in C-PCM": -6.9}}], "net_reaction": {"about": "That bond's reaction with the neutral reagent, between separate molecules in the continuum with no explicit water, each at 1 mol/L but for water, which is pure. Against eight measured equilibria, ωB97M-V's net reactions are 28 kJ/mol (109%) too favourable for the four in which HF replaces a borate's OH, and 6 (47%) off on average for the rest.", "smiles": "O=P(O)(O)O + [SiH3][SiH2][SiH3] >> O=P(O)(O)O[SiH2][SiH3] + [SiH4]", "free_energy_at_25_C_kJ_per_mol": {"ωB97M-V": -70.4, "PBE0-D3(BJ)": -49.0, "r²SCAN-D4": -59.4, "LC-ωPBE-D3(BJ)": -59.5, "CCSD(T)": -65.7, "ωB97M-V in C-PCM": -72.8}, "energy_without_thermal_terms_by_ωB97M-V_kJ_per_mol": -73.3}, "starts_in_the_search": 9320, "series": ["Si–SiH₃, with H or SiH₃ on the centre, in which what changes is the number of SiH₃ groups on the centre", "Si(SiH₃)–SiH₃, with H or OH on the centre, in which what changes is the number of OH groups on the centre", "Si(SiH₃)–SiH₃, with H or F on the centre, in which what changes is the number of F groups on the centre", "MH₂ with two M′H₃ groups, one of which leaves, in which what changes is the elements M and M′", "SiH₂(SiH₃)–SiH₃ with each etchant"], "structures_ang": {"the separate cluster": ["Si 0.111 -1.782 0.814", "Si -0.860 0.305 0.353", "Si 0.521 1.559 -1.073", "H 0.327 -2.533 -0.451", "H 1.427 -1.596 1.481", "H -0.759 -2.597 1.703", "H -2.189 0.105 -0.289", "H -1.071 1.049 1.626", "H -0.070 2.893 -1.359", "H 0.709 0.839 -2.360", "H 1.854 1.757 -0.445"], "the reactants' complex": ["Si 0.268 -2.506 -0.868", "Si -2.018 -2.217 -0.417", "Si -2.384 -1.763 1.862", "O -0.207 3.014 -0.732", "P -1.040 1.693 -0.953", "O -1.062 0.912 0.419", "O -2.418 1.984 -1.397", "O -0.270 0.815 -2.004", "O 2.208 2.543 0.210", "O 1.178 0.612 1.826", "O 2.316 0.833 -1.930", "H 0.546 -2.476 -2.328", "H 1.096 -1.468 -0.207", "H 0.699 -3.832 -0.345", "H -2.717 -3.483 -0.777", "H -2.594 -1.142 -1.264", "H -1.142 -1.296 2.527", "H -2.828 -3.002 2.559", "H -3.439 -0.733 2.044", "H 0.729 2.904 -0.373", "H -0.199 0.784 0.913", "H 0.749 0.794 -1.959", "H 2.002 1.922 0.948", "H 2.780 3.239 0.568", "H 1.566 -0.272 1.720", "H 1.026 0.714 2.780", "H 2.484 1.450 -1.179", "H 2.669 -0.023 -1.641"], "saddle 1": ["Si 2.440 0.069 0.414", "Si 0.331 0.629 1.262", "Si 1.373 3.291 -0.522", "O 0.148 -2.410 0.253", "P -0.547 -2.182 1.547", "O -2.102 -2.346 1.507", "O -0.205 -3.221 2.685", "O -0.224 -0.764 2.130", "O 0.079 1.099 -2.441", "O -0.878 -1.080 -1.882", "O -3.219 -0.932 -0.413", "H 2.958 -1.112 1.166", "H 3.416 1.171 0.608", "H 2.382 -0.291 -1.023", "H -0.753 0.867 0.293", "H 0.354 1.664 2.315", "H 0.600 4.529 -0.943", "H 1.638 3.656 0.924", "H 2.731 3.629 -1.106", "H -0.391 -1.586 -1.181", "H -2.570 -1.818 0.784", "H 0.742 -3.311 2.890", "H 0.800 0.951 -3.080", "H 0.489 1.683 -1.659", "H -1.774 -0.954 -1.488", "H -0.330 0.106 -2.136", "H -4.035 -1.301 -0.789", "H -3.452 -0.036 -0.118"], "the products' complex": ["Si 0.854 2.038 -2.628", "Si -0.517 3.094 -1.039", "Si 2.698 0.664 1.534", "O 0.107 -0.132 -0.270", "P -1.179 0.501 0.375", "O -2.393 0.181 -0.570", "O -1.395 0.125 1.795", "O -0.960 2.038 0.205", "O -2.522 -2.349 -1.095", "O 0.004 -2.721 -0.015", "O -0.438 -2.330 2.605", "H 0.147 0.898 -3.262", "H 2.125 1.576 -2.022", "H 1.159 3.053 -3.674", "H -1.774 3.588 -1.650", "H 0.172 4.211 -0.356", "H 3.144 -0.054 0.317", "H 1.963 1.895 1.162", "H 3.895 1.043 2.331", "H -1.650 -2.653 -0.747", "H -2.516 -0.813 -0.776", "H 0.380 -2.188 3.107", "H 0.156 -1.143 -0.227", "H -3.188 -2.827 -0.577", "H -0.071 -2.749 0.978", "H 0.735 -3.306 -0.265", "H 1.837 -0.216 2.358", "H -0.774 -1.423 2.405"]}, "run_times": ["search by a learned potential (OrbMol-v2) plus a model of solvation (28 atoms): 722 s on 32 vCPUs (AMD EPYC).", "convergence of saddles, with the descents to their ends, by B3LYP-D4 in C-PCM water, in PySCF (28 atoms): 1,407 s on 8 vCPUs (AMD EPYC).", "relaxation of the lowest candidates by B3LYP-D4 in C-PCM water, in PySCF, 2 runs (28 atoms): 500 to 521 s each on 8 vCPUs (AMD EPYC).", "vibrations by B3LYP-D4 in C-PCM water, in PySCF, 3 runs (28 atoms): 531 to 834 s each on 32 vCPUs (AMD EPYC, Intel Xeon).", "search by a learned potential (OrbMol-v2) plus a model of solvation, 3 runs (11 to 17 atoms): 46 to 428 s each on 16 vCPUs (AMD EPYC, Intel Xeon).", "relaxation of the lowest candidates by B3LYP-D4 in C-PCM water, in PySCF, 5 runs (5 to 17 atoms): 15 to 379 s each on 4 vCPUs (AMD EPYC).", "vibrations by B3LYP-D4 in C-PCM water, in PySCF, 3 runs (5 to 11 atoms): 13 to 121 s each on 4 vCPUs (AMD EPYC).", "vibrations by B3LYP-D4 in C-PCM water, in PySCF, 2 runs (14 to 17 atoms): 149 to 212 s each on 16 vCPUs (AMD EPYC).", "search by a learned potential (OrbMol-v2) plus a model of solvation, 2 runs (5 to 8 atoms): 16 to 161 s each on 4 vCPUs (AMD EPYC).", "def2-TZVPD single points in PySCF, in four functionals in SMD water, and in ωB97M-V also in C-PCM and a vacuum, 8 runs (5 to 28 atoms): 30 to 1,116 s each on 4 vCPUs (AMD EPYC)."]}